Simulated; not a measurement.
{"formula": "Li4CuZnGa2", "space_group": "P-4m2", "property": "electric field gradients and quadrupole couplings", "method": {"name": "r²SCAN", "program": "dft", "known_error": "In our tests on 74 crystals, 83 quadrupole couplings of various elements lay typically 10% from the measured ones, and within 25% four times in five, though small ones can be far off."}, "notes": ["The gradients are for atoms at rest. Vzz is the tensor's principal value of largest size. A coupling is the size of eQVzz/h, for the isotope's tabulated quadrupole moment Q (Stone, IAEA, INDC(NDS)-0833, 2021). A site's number counts its element's sites in the structure's order."], "caution": "Some of these results are doubtful; see the notes after them.", "values": {"sites": {"Li1": {"Vzz_1e21_V_per_m2": 0.03}, "Li2": {"Vzz_1e21_V_per_m2": -0.03}, "Li3": {"Vzz_1e21_V_per_m2": -0.04, "asymmetry": 0.87, "isotope": "7Li", "quadrupole_coupling_size_MHz": 0.04, "highest_NQR_line_MHz": 0.022}, "Cu": {"Vzz_1e21_V_per_m2": 0.05, "asymmetry": 0.0, "Vzz_axis": "along c", "isotope": "63Cu", "quadrupole_coupling_size_MHz": 0.29, "highest_NQR_line_MHz": 0.145}, "Zn": {"Vzz_1e21_V_per_m2": -0.17, "asymmetry": 0.0, "isotope": "67Zn", "quadrupole_coupling_size_MHz": 0.498, "highest_NQR_line_MHz": 0.149}, "Ga": {"Vzz_1e21_V_per_m2": -0.71, "asymmetry": 0.78, "isotope": "69Ga", "quadrupole_coupling_size_MHz": 2.93, "highest_NQR_line_MHz": 1.61}}}, "structure": {"cell": {"a": 4.26, "c": 6.047}, "sites": [["Li", "1a", 0, 0, 0], ["Li", "1c", 0.5, 0.5, 0.5], ["Li", "2g", 0, 0.5, 0.2422], ["Cu", "1b", 0.5, 0.5, 0], ["Zn", "1d", 0, 0, 0.5], ["Ga", "2g", 0, 0.5, 0.7614]], "relaxed_in": "r²SCAN", "starting_structure": "a calculated one from the Open Quantum Materials Database"}, "ground_state": {"method": "r²SCAN", "program": "dft", "energy_above_hull_meV_per_atom": 1, "magnetic_order": "none"}, "notes_on_the_results": {"notes": ["At Cu, a coarser mesh of k-points changes the gradient by 28%.", "By Löwdin's projections, Cu's d orbitals hold 9.76 electrons, and dxy + dx²−y² − (dxz + dyz)/2 − dz² is 0.00, with z along the axis of Vzz. These counts move charge from anions to cations, so they compare only between sites with like neighbours, and to about 0.03 electron. A positive imbalance makes Vzz more positive, but uneven p orbitals, which aren't counted, often outweigh it.", "At Li1, Li2, Li3, Zn and Ga, a coarser mesh of k-points may change the gradient by up to a quarter, or by 0.04 × 10²¹ V/m² where it is small.", "At Li1 the asymmetry comes out as 0.00, and 7Li's coupling and highest NQR line as 0.03 and 0.015 MHz. Only Vzz is given as a value, and it shows only that the gradient is near zero, since in a metal so small a one may be mostly the k-mesh's noise.", "At Li2 the asymmetry comes out as 0.00, and 7Li's coupling and highest NQR line as 0.028 and 0.014 MHz. Only Vzz is given as a value, and it shows only that the gradient is near zero, since in a metal so small a one may be mostly the k-mesh's noise.", "Where the asymmetry is near 1, Vzz's sign and axis say little."]}, "run_times": {"this_property": ["r²SCAN single point with electric field gradients (8 atoms, 3,528 k-points): 21 s on 16 vCPUs (Intel Xeon).", "r²SCAN single point with electric field gradients (8 atoms, 1,694 k-points): 48 s on 4 vCPUs (Intel Xeon).", "r²SCAN single point (8 atoms, 768 k-points): 31 s on 4 vCPUs (Intel Xeon).", "Together these used 11 vCPU-minutes."]}}